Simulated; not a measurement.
{"formula": "K3Na3SnI8", "space_group": "R-3m", "property": "orbital make-up of the electronic states", "method": {"name": "r²SCAN+rVV10, with Löwdin's projections of the states", "program": "our DFT code", "known_error": "In our tests on 61 crystals, our DFT code and VASP agreed within 0.05 eV on a centre and 1 point on a share nine times in ten, but another choice of orbitals often changes a share by 10 to 60% of itself, and typically moves a centre by 0.1 eV, or by 0.3 for an early metal's d and 0.7 for a metal's p."}, "notes": ["Our DFT code projects the states on free atoms' orbitals, made orthogonal by Löwdin's method, and our own script averages over energy, so counts and shares are approximate.", "A shell's centre is the mean energy of the middle 80% of its filled states, over all its element's atoms, and its marks are the means around their 10% and 90% points. Its count includes its share of the bonds, so a formally empty shell has one too.", "Energies are from the valence-band top, and states are counted down to −17 eV. A shell may have gaps between its marks, so its centre is a mean and needn't be a level. Weight in a distant band can pull a mark far out, and the centre too.", "The shares of the highest filled and the lowest empty state are means over any states that are degenerate with them. Those within 0.3 eV can differ, since a flatter band nearby can outweigh that state.", "The rest of the states lies in shells that aren't named, such as most elements' outer s, or in no orbital, as between the atoms. Most metals' empty p shells aren't projected on, so their neighbours' counts and shares take in part of that weight.", "These states are calculated without spin–orbit coupling, which would split I 5p and Sn 5p.", "The remaining notes are on the crystal's structure and ground state.", "The gap of a halide in r²SCAN+rVV10 is typically 25 to 35% too narrow, by our tests.", "With spin–orbit coupling a gap in r²SCAN+rVV10 is usually too narrow, so it needn't be nearer the real one than the gap without."], "structure": {"cell": {"a": 9.269, "c": 23.888}, "sites": [["K", "9d", 0.5, 0, 0.5], ["Na", "9e", 0.5, 0, 0], ["Sn", "3a", 0, 0, 0], ["I", "6c", 0, 0, 0.2584], ["I", "18h", 0.1662, 0.8338, 0.0745]], "relaxed_in": "r²SCAN+rVV10", "starting_structure": "a calculated one from the Alexandria database"}, "values": {"filled_shells": {"K 3p": {"electrons_per_atom": 6.0, "centre_eV": -13.26, "lower_mark_eV": -13.3, "upper_mark_eV": -13.1}, "Sn 5s": {"electrons_per_atom": 2.0, "centre_eV": -5.16, "lower_mark_eV": -7.0, "upper_mark_eV": -0.1}, "Sn 5p": {"electrons_per_atom": 1.7, "centre_eV": null, "lower_mark_eV": null, "upper_mark_eV": -1.9}, "I 5p": {"electrons_per_atom": 5.6, "centre_eV": -1.67, "lower_mark_eV": -2.6, "upper_mark_eV": -1.0}}, "shares_within_0.3_eV_of_the_valence_band_top_percent": {"I 5p": 76, "Sn 5s": 23, "the rest": 1}, "shares_within_0.3_eV_of_the_conduction_band_bottom_percent": {"Sn 5p": 63, "I 5p": 21, "the rest": 16}, "shares_of_the_highest_filled_state_percent": {"I 5p": 76, "Sn 5s": 23, "the rest": 1}, "shares_of_the_lowest_empty_state_percent": {"Sn 5p": 63, "I 5p": 19, "the rest": 18}}, "ground_state": {"method": "r²SCAN+rVV10", "program": "our DFT code", "energy_above_hull_meV_per_atom": 11, "magnetic_order": "none"}, "notes_on_the_results": {"notes": ["Part of Sn 5p lies far down, among the s bands, which pull its lower mark down to −10.1 eV, and can pull its centre too, which comes out at −3.18 eV, so neither is given as a value.", "The highest energy at which K 3p holds most of the states is −13.18 eV, and the next band begins 0.95 eV above that."]}, "run_times": {"this_property": ["Our DFT code, r²SCAN+rVV10 single point with density of states (15 atoms, 4×4×4 k-mesh, 8×8×8 k-mesh for the density of states): 53 s on 16 vCPUs (Intel Xeon)."]}}